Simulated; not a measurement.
{"property": "formation energy and charge levels of a defect in a 2D semiconductor or insulator", "host": "monolayer WS₂ (2H)", "formula": "WS2", "defect": "an interstitial of N inside the layer", "symbol": "N_i", "series": ["Interstitials in monolayer WS₂, with what is put in changing", "Monolayers with N as an interstitial, with the host changing"], "method": "Plane-wave PAW DFT in our DFT code, on a free-standing monolayer that repeats only in its plane, with no symmetry and no vibrations. r²SCAN+rVV10 made 83 rough relaxations in a cell of 48 sites at one k-point, from different sites, remade bonds, random moves and net spins, and from the lowest neutral shapes among 120 relaxations in the learned potential PET-MAD and in another. r²SCAN+rVV10 relaxed the lowest few at each charge in the main cell of 108 sites at Γ, and HSE06, which has no dispersion here, relaxed the lowest few of those, and each charge's shape at the next. r²SCAN+rVV10 also tried HSE06's lowest. rev-vdW-DF2 relaxed only r²SCAN+rVV10's lowest, or failing that HSE06's. Each of these three functionals has its own lattice, which is held. Forces were brought under 0.025 eV/Å. The charges from −2 to +2 were tried. The screened hybrid is a single point on HSE06's structure. It is r²SCAN with a share of exact exchange that follows the sheet's calculated screening, from 7% at short range to 100% at long range. Spin–orbit coupling is only in the values that name it, which are single points with any moment along the normal. Each listed charge's lowest state in the main cell was tested by our DFT code's search for lower electronic states. A charged cell is corrected to a lone defect by our own form of the dielectric-slab correction (after Komsa and others, Phys. Rev. X 4, 031044), with r²SCAN+rVV10's static polarisabilities and the far atoms' potentials.", "lab_check_and_known_error": "This kind missed its lab check for levels, sites and ionisation energies, and passed it for the type of doping. The levels were measured by tunnelling in Mo and W dichalcogenides on substrates, while these sheets are free, and are themselves uncertain by 0.1 to 0.35 eV. With spin–orbit shifts added, HSE06's one-electron levels missed 21 measured depths by 0.30 eV on average (14% of the gap, against a mark of 10%), mostly by being shallower, and ordered 87% of clearly different pairs rightly. Its charge transition levels missed 12 by 0.29 eV (15%), the screened hybrid's by 0.27 (14%), and both ordered only 55% rightly. HSE06 had the measured type of doping in 24 of 26 cases, and the site, shape or spin in 10 of 14, some of them measured on thicker crystals, and two hosts' ionisation energies missed by 3% on average. Before doubtful measurements were set aside those were 25 of 29, 10 of 15 and, for three hosts, 6%. No formation energy was checked against a measurement. In r²SCAN+rVV10, and mostly in Mo and W dichalcogenides, a cell about twice as large moved formation energies and levels by 0.02 eV on average (under 1% of the mean energy or gap), though a shallow carrier's can move by 0.2. In that functional VASP repeated 49 formation energies to 0.02 eV on average (0.7% of their mean size), and 99 levels to under 0.01 eV (0.3% of the gap). In 59 cases from across this kind, a search with three times the starts found an HSE06 state that was over 0.1 eV lower (4% of a typical gap) at 10 of 195 charges, by up to 0.85 eV, though at none in a Mo or W dichalcogenide.", "definitions": "A defect counts as named while its guests stay near their sites and no other atom leaves its own by most of a bond. Other defects of the same atoms, such as swaps, weren't searched in full. Charge transition levels are thermodynamic, between the lowest shapes and spins found at each charge, and include the weakly screened energy of charging a sheet in vacuum. Of the band gaps, only the screened hybrid's and G₀W₀'s have that energy too, so a level just beyond another method's edge (a negative depth) can be inside a free sheet's gap. The screened hybrid's depths can be a few tenths of an eV too large, as its gap is mostly wider than G₀W₀'s and lacks spin–orbit coupling. A substrate or a dielectric would narrow the gap, and make donors and acceptors shallower. A carrier spreads over the cell if its mean weight on the outer half of the atoms is over 60% of that on all. A charge that is only such a carrier isn't counted, and a method that doesn't hold a charge has no value for its levels. A defect that is positive at mid-gap acts as a donor, and one that is negative as an acceptor, while a neutral one may still be a deep trap. There two charges are given where a level lies within 0.1 eV, and a neutral defect's spread carrier counts as given up. The screening length is 2π times the in-plane polarisability. One-electron levels are Kohn–Sham eigenvalues above that method's valence band, aligned by the far atoms with no charge correction. They're among the ten bands on either side of the last filled one, less those that spread over the cell. Without spin or spin–orbit coupling each holds two electrons. HSE06's solid reservoirs have r²SCAN+rVV10's cells, which are scaled to its own minimum unless they hold layers, chains or molecules. In a limit that is rich in one of the host's elements, the monolayer sets the other's, and no further compound is considered. A method in which the monolayer is unstable against its elements has no such limits. Heights count from the bent sheet, and nearest atoms are in Å from the defect's middle, with z along the normal. Moments are Hirshfeld's. A small v is a vacancy.", "notes": ["In HSE06 and r²SCAN+rVV10 neutral N_i is metastable, since the same atoms are lower as another defect, which is described at the end. No barrier between them was calculated, and no other neutral value is of that form.", "At the charge +2, r²SCAN+rVV10 didn't hold a further hole at the defect.", "At the charge -2, r²SCAN+rVV10 didn't hold a further electron at the defect.", "In HSE06 the charge +1 is stable over less than 0.15 eV, which is within the method's error."], "host_values": {"lattice_constants_Å": {"HSE06": [3.159], "r²SCAN+rVV10": [3.17], "rev-vdW-DF2": [3.173]}, "bonds_in_HSE06_Å": {"W–S": [2.4]}, "band_gap_eV": {"HSE06": 2.36, "screened hybrid": 2.93, "r²SCAN+rVV10": 1.97, "rev-vdW-DF2": 1.86, "r²SCAN+rVV10 with spin–orbit coupling": 1.71, "G₀W₀ from r²SCAN, on HSE06's structure": 2.7}, "valence_band_from_the_vacuum_eV": {"HSE06": -6.11, "screened hybrid": -6.43, "r²SCAN+rVV10": -5.95, "rev-vdW-DF2": -5.93, "r²SCAN+rVV10 with spin–orbit coupling": -5.72}, "static_screening_length_in_r²SCAN+rVV10_Å": 37.7, "formation_energy_eV_per_formula_unit": {"HSE06": -2.74, "r²SCAN+rVV10": -2.55, "rev-vdW-DF2": -2.49}}, "formation_energy_when_neutral_eV": {"caution": "Some of these results are doubtful; see the notes after them.", "from N₂ gas": {"HSE06": 4.22, "r²SCAN+rVV10": 3.73, "rev-vdW-DF2": 3.58}, "notes_on_the_results": {"caution": ["At the charge 0 the same atoms were 1.8 eV lower as another defect, in HSE06, which isn't counted."]}}, "energy_released_as_the_free_neutral_atom_joins_the_sheet_eV": {"HSE06": 0.69, "r²SCAN+rVV10": 1.06, "rev-vdW-DF2": 1.58}, "charge_with_the_Fermi_level_at_mid_gap": {"HSE06": "0", "screened hybrid": "0", "r²SCAN+rVV10": "0", "rev-vdW-DF2": "0"}, "charges_stable_within_the_gap": {"HSE06": [1, 0, -1], "screened hybrid": [1, 0, -1]}, "charge_transition_levels": [{"transition": "(+1/0)", "caution": "Some of these results are doubtful; see the notes after them.", "from_the_vacuum_eV": {"HSE06": -6.07, "screened hybrid": -6.09, "r²SCAN+rVV10": -6.04, "rev-vdW-DF2": -5.92, "r²SCAN+rVV10 with spin–orbit coupling": -6.03}, "above_the_valence_band_eV": {"HSE06": 0.04, "screened hybrid": 0.34, "r²SCAN+rVV10": -0.08, "rev-vdW-DF2": 0.01, "r²SCAN+rVV10 with spin–orbit coupling": -0.3}, "below_the_conduction_band_eV": {"HSE06": 2.32, "screened hybrid": 2.58, "r²SCAN+rVV10": 2.06, "rev-vdW-DF2": 1.86, "r²SCAN+rVV10 with spin–orbit coupling": 2.01}, "notes_on_the_results": {"caution": ["At the charge +1 the same atoms were 1.3 eV lower as another defect, in r²SCAN+rVV10's rough search, which isn't counted. At the charge 0 the same atoms were 1.8 eV lower as another defect, in HSE06, which isn't counted."]}}, {"transition": "(0/-1)", "caution": "Some of these results are doubtful; see the notes after them.", "from_the_vacuum_eV": {"HSE06": -4.41, "screened hybrid": -4.38, "r²SCAN+rVV10": -4.35, "rev-vdW-DF2": -4.5, "r²SCAN+rVV10 with spin–orbit coupling": -4.34}, "above_the_valence_band_eV": {"HSE06": 1.71, "screened hybrid": 2.06, "r²SCAN+rVV10": 1.61, "rev-vdW-DF2": 1.43, "r²SCAN+rVV10 with spin–orbit coupling": 1.39}, "below_the_conduction_band_eV": {"HSE06": 0.66, "screened hybrid": 0.87, "r²SCAN+rVV10": 0.37, "rev-vdW-DF2": 0.43, "r²SCAN+rVV10 with spin–orbit coupling": 0.32}, "notes_on_the_results": {"caution": ["At the charge 0 the same atoms were 1.8 eV lower as another defect, in HSE06, which isn't counted. At the charge -1 the same atoms were 1.9 eV lower as another defect, in r²SCAN+rVV10's rough search, which isn't counted."]}}], "agreement_of_the_methods": "HSE06, r²SCAN+rVV10 and rev-vdW-DF2 agree on the sign of the formation energy from the elements, and span 0.64 eV, or 15% of the largest. HSE06, screened hybrid, r²SCAN+rVV10 and rev-vdW-DF2 agree on its charge at mid-gap. From the vacuum, the 4 functionals' (+1/0) levels span 0.17 eV, or 7% of HSE06's gap. From the vacuum, the 4 functionals' (0/-1) levels span 0.15 eV, or 6% of HSE06's gap.", "states": [{"charge": 1, "method": "HSE06", "net_spin_μB": 0, "structure": "One N lies in the sheet's middle plane, in a hollow, with 3 W at 1.98 Å.", "Bader_charges_e": ["N -0.99"], "one_electron_levels_in_the_gap_eV": {"HSE06": ["0.85: empty, 55% on S, 38% on N, 7% on W", "2.32: empty, 57% on W, 40% on S"], "r²SCAN+rVV10 with spin–orbit coupling": ["0.17 (×2): empty", "1.63 (×2): empty"]}, "charge_correction_eV": 0.8, "nearest_atoms": ["N 0.00 0.00 0.00", "W 1.72 -0.99 0.00", "W 0.00 1.98 0.00", "W -1.72 -0.99 0.00", "S 0.00 -1.90 -1.56", "S 1.65 0.95 -1.56", "S -1.65 0.95 -1.56", "S 0.00 -1.90 1.56", "S 1.65 0.95 1.56", "S -1.65 0.95 1.56", "W 0.00 -3.71 0.00", "W 3.21 1.86 0.00", "W -3.21 1.86 0.00"]}, {"charge": 0, "method": "HSE06", "net_spin_μB": 1, "structure": "One N lies in the sheet's middle plane, in a hollow, with 3 W at 1.96 Å.", "largest_moments_μB": ["N 0.52", "S 0.08", "S 0.08", "S 0.08", "S 0.08", "S 0.08", "S 0.08"], "Bader_charges_e": ["N -1.11"], "one_electron_levels_in_the_gap_eV": {"HSE06": ["0.09: up, filled, 62% on S, 32% on N, 7% on W", "2.27: down, empty, 51% on S, 38% on N, 11% on W"], "r²SCAN+rVV10 with spin–orbit coupling": ["0.08: filled", "1.53: empty"]}, "nearest_atoms": ["N 0.00 0.00 0.00", "W 1.70 -0.98 0.00", "W 0.00 1.96 0.00", "W -1.70 -0.98 0.00", "S 1.68 0.97 -1.58", "S 1.68 0.97 1.58", "S -1.68 0.97 1.58", "S -1.68 0.97 -1.58", "S 0.00 -1.94 1.58", "S 0.00 -1.94 -1.58", "W 3.22 1.86 0.00", "W 0.00 -3.71 0.00", "W -3.22 1.86 0.00"]}, {"charge": -1, "method": "HSE06", "net_spin_μB": 0, "structure": "One N lies 1.37 Å from the sheet's middle plane, with 1 S at 1.65 Å and 2 W at 2.03 Å. Of the host's atoms, these have drawn apart: S–W from 2.40 to 3.13 Å and S–W from 2.40 to 3.14 Å.", "Bader_charges_e": ["N -1.43"], "one_electron_levels_in_the_gap_eV": {"HSE06": ["0.82 (×2): filled, 52% on S, 28% on W, 20% on N"], "r²SCAN+rVV10 with spin–orbit coupling": ["0.64 (×2): filled", "0.71 (×2): filled"]}, "charge_correction_eV": 0.8, "nearest_atoms": ["N 0.00 0.00 -1.45", "S 0.00 -1.44 -2.27", "W -1.52 0.29 -0.14", "W 1.52 0.29 -0.14", "S 1.60 2.16 -1.62", "S -1.61 2.17 -1.62", "S 0.00 -0.79 1.34", "W 0.00 -2.70 -0.17", "S 3.11 -0.69 -1.65", "S -3.11 -0.69 -1.65", "W 0.00 3.00 -0.03"], "next_states_found": [{"higher_by_eV": {"HSE06": 0.39}, "net_spin_μB": 0, "structure": "One N lies in the sheet's middle plane, in a hollow, with 3 W at 1.91 Å."}]}], "the_same_neutral_atoms_as_another_defect": {"lower_by_eV": {"HSE06": 1.77, "r²SCAN+rVV10": 1.63}, "method": "HSE06", "net_spin_μB": 1, "structure": "One S lies 1.24 Å outwards from a site of S, with 1 N at 1.67 Å. From it, that site's other neighbours are 3 W at 3.30 and 3.36 (×2) Å. One N lies 0.43 Å inwards from a site of S, with 1 S at 1.67 Å and 3 W at 2.12 (×2) and 2.14 Å."}, "run_times": ["r²SCAN+rVV10 single point in our DFT code (48 atoms): 13 s on 4 vCPUs (AMD EPYC).", "r²SCAN+rVV10 rough relaxations of the search, up to eight in turn, in our DFT code, 17 runs (49 atoms): 33 to 2,739 s each on 4 vCPUs (AMD EPYC, Intel Xeon).", "relaxations with a learned potential, and not DFT (49 atoms): 10 s on one shared H100.", "relaxations with the learned potential PET-MAD, and not DFT (49 atoms): 72 s on 16 vCPUs (Intel Xeon).", "r²SCAN+rVV10 single point in our DFT code, 5 runs (108 to 109 atoms): 25 to 84 s each on 16 vCPUs (AMD EPYC).", "r²SCAN+rVV10 relaxation in our DFT code, 10 runs (109 atoms): 54 to 312 s each on 16 vCPUs (AMD EPYC, Intel Xeon).", "HSE06 single point in our DFT code (108 atoms): 15 s on one H200.", "HSE06 relaxation in our DFT code, 6 runs (109 atoms): 15 to 34 s each on one H200.", "r²SCAN+rVV10 search for a lower electronic state in our DFT code, 4 runs (109 atoms): 202 to 774 s each on 16 vCPUs (AMD EPYC, Intel Xeon).", "HSE06 search for a lower electronic state in our DFT code (109 atoms): 68 s on one H100.", "HSE06 search for a lower electronic state in our DFT code, 3 runs (109 atoms): 35 to 50 s each on one H200.", "screened hybrid single point in our DFT code (108 atoms): 26 s on one H100.", "screened hybrid single point with a search for a lower electronic state in our DFT code, 3 runs (109 atoms): 36 to 81 s each on one H200.", "rev-vdW-DF2 single point in our DFT code (108 atoms): 22 s on 16 vCPUs (AMD EPYC).", "rev-vdW-DF2 relaxation with a search for a lower electronic state in our DFT code, 3 runs (109 atoms): 91 to 182 s each on 16 vCPUs (AMD EPYC).", "r²SCAN+rVV10 spin–orbit single point in our DFT code (108 atoms): 12 s on one H200.", "r²SCAN+rVV10 spin–orbit single point with a search for a lower electronic state in our DFT code, 3 runs (109 atoms): 17 to 25 s each on one H200."]}